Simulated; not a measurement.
{"formula": "Ca2InGaSe5", "space_group": "Cmc2_1", "property": "spin–orbit splittings at the band edges", "method": {"name": "r²SCAN with spin–orbit coupling", "program": "dft", "known_error": "In our tests on 11 semiconductors with no atom heavier than tellurium, r²SCAN's split-off energies were typically 5% under the measured ones (in Carrier and Wei, arXiv:cond-mat/0403409), while its gaps are usually too narrow, and its spin splittings have had only one test against measurement (Sakano et al., arXiv:1205.3005)."}, "notes": ["The bands, and so the gap, were made self-consistent with spin–orbit coupling, with no atom moved.", "Coordinates of k are in the reciprocal axes of the conventional cell.", "The remaining notes are on the crystal's structure and ground state.", "The gap in r²SCAN+rVV10 is typically 20 to 30% too narrow, by our tests."], "values": {"r²SCAN_gap_without_the_coupling_eV": 1.6, "r²SCAN_gap_with_the_coupling_eV": 1.52, "valence_top_at": "Γ", "conduction_bottom_at": "zone-boundary point k = (0, 1, 0)", "valence_spin_splitting_meV": 0, "valence_spin_splitting_coefficient_α_eV_Å": 0.1, "conduction_spin_splitting_meV": 0, "conduction_spin_splitting_coefficient_α_eV_Å": 0.2}, "structure": {"cell": {"a": 3.926, "b": 18.263, "c": 12.232}, "sites": [["Ca", "4a", 0, 0.1097, 0], ["Ca", "4a", 0, 0.1207, 0.3634], ["In", "4a", 0, 0.2196, 0.6434], ["Ga", "4a", 0, 0.4396, 0.23], ["Se", "4a", 0, 0.0448, 0.6165], ["Se", "4a", 0, 0.2817, 0.9905], ["Se", "4a", 0, 0.314, 0.2956], ["Se", "4a", 0, 0.3616, 0.6758], ["Se", "4a", 0, 0.4994, 0.3999]], "relaxed_in": "r²SCAN+rVV10", "starting_structure": "a calculated one from the Alexandria database"}, "ground_state": {"method": "r²SCAN+rVV10", "program": "dft", "energy_above_hull_meV_per_atom": 37, "magnetic_order": "none"}, "notes_on_the_results": {"notes": ["Without the coupling, neither edge is a threefold level that lies clear of the other bands, so no split-off energy is given.", "Spins at the valence edge: the band's two branches lie within 1 meV of each other. Near Γ they part by 2αk, with a linear coefficient α of 0.10 eV Å along [1 0 0] and next to nothing across it. The spins keep mostly to one axis, along [0 1 0]. Their component along it makes up 100% of their squared length, with each direction of k weighted by its splitting squared. Rashba's pattern makes up 46% of the spins' squared length, with the same weights.", "Spins at the conduction edge: the band's two branches lie within 1 meV of each other. Near the zone-boundary point k = (0, 1, 0) they part by 2αk, with a linear coefficient α of 0.20 eV Å along [1 0 0] and next to nothing across it. The spins keep mostly to one axis, along [0 1 0]. Their component along it makes up 99% of their squared length, with each direction of k weighted by its splitting squared. Rashba's pattern makes up 59% of the spins' squared length, with the same weights."]}, "run_times": {"this_property": ["r²SCAN single point, 2 runs (18 atoms): 21 s (24 k-points) and 38 s (80 k-points) on 4 vCPUs.", "r²SCAN single point with band energies (18 atoms, 24 k-points, bands at 48 k-points): 18 s on 16 vCPUs (AMD EPYC).", "r²SCAN single point with band energies (18 atoms, 24 k-points, bands at 8 k-points): 40 s on 4 vCPUs (Intel Xeon).", "r²SCAN+SOC single point with band energies (18 atoms, 24 k-points, with a search for the band edges over many further k-points): 81 s on 16 vCPUs (AMD EPYC).", "Together these used 33 vCPU-minutes."]}}